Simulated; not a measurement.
{"material": "amorphous In₅₇Hf₂₄Zn₁₂Ga₇ oxide", "nominal_atomic_percent": {"Ga": 2.73, "Hf": 9.38, "In": 22.27, "O": 60.94, "Zn": 4.69}, "how_its_cells_were_made": "The learned potential PET-MAD-S 1.6 cooled 6 melts of about 101 atoms (starting temperature 3900 to 4400 K) at 85 to 97 K/ps, with its pressure corrected to DFT's, to 45% of their starting temperature, and then to 300 K in a few ps. VASP, in r²SCAN+rVV10 without spin, then relaxed each glass's atoms and volume at 0 K. Springs kept the hot anions from pairing. So fast a quench leaves more disorder than a real glass has, and the composition may really crystallise or unmix.", "cell": "Number 6 of 6. One cell's values scatter about the glass's.", "atoms_in_the_cell": {"Ga": 3, "Hf": 10, "In": 23, "O": 63, "Zn": 4}, "structure": {"method": "A learned potential's quench, last relaxed in r²SCAN+rVV10 by our DFT code.", "cubic_cell_side_angstrom": 10.999, "positions_angstrom": {"Ga": [[1.49, 6.41, 9.1], [8.82, 9.94, 10.53], [8.02, 2.07, 5.05]], "Hf": [[1.1, 2.36, 0.51], [4.82, 1.14, 8.18], [3.59, 7.34, 0.27], [0.53, 9.01, 6.71], [1.69, 5.44, 5.59], [6.95, 1.9, 10.61], [9.74, 4.46, 10.49], [7.24, 4.09, 7.85], [1.94, 1.32, 6.28], [8.98, 9.9, 4.06]], "In": [[4.71, 3.11, 5.13], [0.81, 9.72, 1.31], [9.97, 4.47, 3.52], [6.55, 5.89, 10.89], [9.01, 7.27, 1.5], [4.7, 6.18, 7.35], [0.37, 7.84, 3.73], [3.94, 0.17, 0.19], [5.98, 0.88, 2.93], [4.16, 4.24, 9.86], [8.61, 6.9, 5.64], [10.26, 1.41, 8.96], [6.32, 5.75, 3.62], [3.05, 10.81, 3.35], [3.56, 7.76, 4.18], [1.59, 10.08, 9.32], [5.89, 9.21, 9.06], [5.88, 9.32, 5.62], [8.34, 10.41, 7.3], [9.43, 1.57, 2.05], [6.1, 8.67, 2.07], [2.09, 2.75, 3.34], [9.18, 7.19, 8.73]], "O": [[6.32, 2.4, 8.66], [7.63, 3.85, 10.69], [8.18, 5.37, 4.35], [1.57, 5.21, 7.55], [5.39, 8.11, 7.37], [4.98, 2.33, 0.23], [1.12, 1.1, 9.86], [0.22, 2.76, 2.45], [6.98, 6.67, 1.85], [0.83, 3.85, 10.2], [1.54, 7.56, 5.5], [8.29, 3.1, 6.46], [7.94, 8.92, 5.84], [4.63, 5.31, 0.55], [5.68, 4.37, 6.52], [8.76, 0.42, 5.4], [3.67, 6.07, 5.47], [6.2, 10.74, 7.34], [9.34, 3.46, 8.71], [8.76, 2.77, 3.56], [4.13, 7.54, 2.15], [1.96, 9.06, 3.02], [5.86, 0.1, 10.1], [3.44, 2.77, 8.69], [2.66, 9.2, 0.04], [1.33, 8.18, 8.46], [2.09, 0.6, 1.37], [0.5, 2.33, 7.3], [10.08, 7.64, 6.93], [4.01, 1.75, 3.31], [1.89, 6.36, 0.02], [7.4, 1.32, 1.49], [2.49, 3.52, 5.24], [3.44, 6.22, 9.1], [10.69, 5.97, 9.43], [6.95, 10.07, 3.55], [1.82, 10.56, 7.09], [10.7, 4.8, 5.47], [1.05, 5.72, 3.46], [8.05, 5.91, 7.47], [10.32, 10.53, 7.79], [6.27, 1.74, 4.78], [10.03, 10.65, 2.47], [5.09, 4.2, 3.38], [8.01, 9.1, 0.95], [1.58, 0.96, 4.42], [5.48, 7.93, 10.65], [5.79, 7.63, 4.26], [3.58, 10.87, 9.11], [8.07, 9.0, 9.02], [2.53, 3.5, 1.41], [0.02, 7.77, 1.63], [9.98, 5.17, 1.5], [10.01, 2.39, 0.21], [4.01, 9.7, 4.86], [8.45, 0.63, 9.75], [8.53, 6.36, 10.55], [10.76, 9.53, 4.96], [5.87, 5.21, 9.0], [3.95, 1.48, 6.42], [4.79, 10.41, 1.94], [9.2, 7.84, 3.66], [10.66, 9.83, 10.56]], "Zn": [[1.62, 3.47, 8.47], [4.47, 3.6, 1.69], [10.11, 3.77, 6.91], [0.9, 5.87, 1.5]]}}, "density": {"method": "The volume that VASP's r²SCAN+rVV10 gave after the learned potential's quench.", "known_error": "It was 4% from the measured density (root mean square) in 45 oxide glasses and dense films.", "g_per_cm3": 7.37}, "thermal_conductivity": {"method": "Calculated by the harmonic theory of Allen and Feldman, in r²SCAN+rVV10 without spin, by our plane-wave PAW DFT code. That relaxed the cell's atoms again at its volume, to 0.003 eV/Å, and found its force constants by perturbation theory, at 500 eV and Γ. They were interpolated to 4×4×4 wavevectors, with the long-ranged forces of the Born charges. A mode's diffusivity sums its couplings to the others by the heat flux, and we gave that sum's delta function a Gaussian's standard deviation of 0.95 meV, which is four spacings of the lower half of the modes. The modes have Bose–Einstein statistics, and the structure is frozen at every temperature. Anharmonicity, the long free paths of sound waves, any electrons' heat and a film's interfaces are left out.", "known_error": "It usually reads low, and it failed its check on films. For about 55 bulk oxide glasses at room temperature, it gave a median 0.8 of the measured value, and 0.65 to 1.1 for eight in ten. About a quarter of those were measured as diffusivities, which we multiplied by our own heat capacities. For 19 oxide and nitride films the median was 0.8 too, but that range was 0.5 to 1.6, and it predicted the changes between one laboratory's films no better than assuming none. In–Zn and In–Ga–Zn oxides read 0.45 to 0.75, and no oxide of Hf or Zr could be checked. Other temperatures are nearly unchecked, and the cold values can be much lower still, as Si₃N₄'s was at 100 K.", "at_300_k_w_per_m_k": 0.816, "along_x_y_and_z_at_300_k_w_per_m_k": [0.848, 0.761, 0.839], "by_temperature_w_per_m_k": {"100 K": 0.449, "150 K": 0.594, "200 K": 0.696, "250 K": 0.767, "300 K": 0.816, "400 K": 0.876, "500 K": 0.908, "600 K": 0.927}}, "dielectric_response": {"method": "Perturbation theory in r²SCAN+rVV10 by our DFT code, on a shifted 2×2×2 mesh, with the ions' part from the harmonic modes at Γ. One soft mode can dominate that part in a cell.", "known_error": "These weren't themselves checked against measurements. In 356 oxide cells both constants were a median 2% above those of a method in VASP, whose static constant erred by about 25% against measured oxides. That one was 1.6 to 1.8 times too high for five of nine films with much La or Zr, and only 0.4 to 0.6 of the four highest measured constants, those of Nb₂O₅, SrTa₂O₆, LaLuO₃ and a bismuth borate.", "electronic_dielectric_constant": 4.31, "static_dielectric_constant": 18.9, "mean_born_charges_e": {"Ga": 3.08, "Hf": 4.97, "In": 3.3, "O": -2.28, "Zn": 2.17}}, "run_times": ["r²SCAN+rVV10 relaxation, perturbation theory with a field and Allen–Feldman sums in our DFT code (103 atoms): 725 s on 16 vCPUs (AMD EPYC)."]}